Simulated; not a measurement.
{"formula": "K2NiCl2F2", "space_group": "C2/m", "property": "magnetic ground state among collinear orders", "method": {"name": "r²SCAN+U (U = 2.4 eV on Ni)", "program": "dft", "known_error": "On oxides and halides with a U in our tests, it told rightly whether a magnet has a net moment or is an antiferromagnet in 158 of 184, missed measured ordered moments by 0.3 μB on average, and gave an order to 10 of 11 that really have none. Its competing phases and elements may have used any of our builds. Put on one zero, their energies agreed within 0.13 meV per atom in nine of ten, but about one magnetic run in fifty ended in another state."}, "notes": ["The moments are spins alone, and a site's is that within a sphere whose radius is about 0.4 of its atom's shortest bond.", "In our tests on five chlorides and bromides, the gap in r²SCAN with a U was up to 1.5 eV too narrow. We have tested no fluoride, whose gap may be several eV too narrow."], "caution": "Some of these results are doubtful; see the notes after them.", "structure": {"cell": {"a": 12.541, "b": 3.737, "c": 7.002, "beta": 120.38}, "sites": [["K", "4i", 0.1806, 0, 0.7155], ["Ni", "2a", 0, 0, 0], ["Cl", "4i", 0.455, 0, 0.7263], ["F", "4i", 0.17, 0, 0.075]], "relaxed_in": "r²SCAN+U (U = 2.4 eV on Ni)", "starting_structure": "a calculated one from the Alexandria database"}, "values": {"magnetic_order": "ferromagnetic", "kind_of_order_is_decided_in_this_method": false, "net_moment_μB_per_formula_unit": 2.0, "magnetisation_T": 0.16, "site_moments_μB": {"Ni": 1.67, "Cl": 0.07}, "list_of_orders": [{"order": "spins opposed in none of the Ni–Ni pairs at 3.74 Å, none at 6.54 Å and all at 6.89 Å", "energy_meV_per_magnetic_atom": -0.1}, {"order": "spins opposed in none of the Ni–Ni pairs at 3.74 Å, all at 6.54 Å and none at 6.89 Å", "energy_meV_per_magnetic_atom": -0.1}, {"order": "spins opposed in none of the Ni–Ni pairs at 3.74 Å, all at 6.54 Å and all at 6.89 Å", "energy_meV_per_magnetic_atom": 0.0}, {"order": "parallel spins", "energy_meV_per_magnetic_atom": 0}, {"order": "spins opposed in all of the Ni–Ni pairs at 3.74 Å, half at 6.54 Å and half at 6.89 Å", "energy_meV_per_magnetic_atom": 4.3}]}, "ground_state": {"method": "r²SCAN+U", "program": "dft", "energy_above_hull_meV_per_atom": 57}, "notes_on_the_results": {"notes": ["By their coarse meshes of k-points, the list's energies can be several meV off.", "The magnetic order is undecided, since the lowest states are too close to rank with confidence. One of them has opposed spins and no net moment, and the values are for another.", "No state is clearly lower than this one, of those found from ten collinear starts. The list's distances and energies, per Ni, are from rougher runs with fewer k-points, on the structure relaxed from parallel spins. With the full k-points, and relaxed only where that promised a gain, the best other state lies 0.1 meV per Ni lower. That is so slight that parallel spins are shown by convention. The gap depends on the order: in r²SCAN+U and on the same k-points, another state, with opposed spins and no net moment, has a gap that is 0.07 eV wider. In the rougher runs, an opposed order at +1.6 meV per Ni has a gap in r²SCAN+U that is 0.14 eV wider than parallel spins'. The list leaves out further states, from +1.6 up."]}}